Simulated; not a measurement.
{"series": "insertion in a surface bond, as the crystal changes (reaction: GeH₂(g) + H* → GeH₃*; face: (110); cover of the other sites: H)", "what_changes": "the crystal", "about": "These values are gathered from the members' own records, and the series may have further members that aren't given here. A pair of members is compared in the methods that have both. The methods disagree on it if two put it in opposite orders, each by more than any stated margin, and it's otherwise too close to tell if one is within that margin. Signs are counted likewise. A percentage is null where the mean size is within the margin. Agreement between methods doesn't show that they're right.", "quantities": [{"quantity": "the barrier from the lowest earlier minimum on the surface to the saddle, in eV", "methods_and_checks": ["Plane-wave PAW DFT on slabs in the DFT code, with no zero-point terms. A learned potential proposed the structures, r²SCAN+rVV10 converged them, and any other method is a single point on those. This sort of step hasn't been checked against measurements. Where 17 of our saddles' energies from the gas were set against experiments, mostly for small molecules on silicon and metals, r²SCAN+rVV10 was off by 0.38 eV on average (70% of their mean size), and too low in 16. On the same structures the error was 0.30 eV (55%) in rev-vdW-DF2, 0.28 eV (51%) in RPBE. RPBE has no dispersion term, so can put a state that dispersion binds, as it does a large adsorbed molecule, far too high. The methods' agreement is therefore also counted without it. A value “on a cluster” is a hybrid's on the slab, corrected to the named method on a cluster that is cut from it, and so isn't independent of that hybrid's."], "members": [{"member": "Ge, at a surface Ge atom", "r²SCAN+rVV10": 0.06, "CCSD(T) on a cluster": 0.1, "HSE06-D3(BJ)": 0.1, "rev-vdW-DF2": 0.08, "RPBE": 0.13, "ωB97M-V": 0.19}, {"member": "Si, at a surface Si atom", "r²SCAN+rVV10": 0.16, "CCSD(T) on a cluster": 0.23, "HSE06-D3(BJ)": 0.21, "rev-vdW-DF2": 0.25, "RPBE": 0.26, "ωB97M-V": 0.29}], "agreement": {"margin": 0.03, "all methods but CCSD(T) on a cluster and RPBE": {"on_each_member's_sign": {"agree": 2, "disagree": 0}, "on_each_pair's_order": {"agree": 1, "disagree": 0}}, "all methods": {"on_each_member's_sign": {"agree": 2, "disagree": 0}, "on_each_pair's_order": {"agree": 1, "disagree": 0}}, "HSE06-D3(BJ) against r²SCAN+rVV10": {"on_each_member's_sign": {"agree": 2, "disagree": 0}, "on_each_pair's_order": {"agree": 1, "disagree": 0}, "mean_difference": 0.045, "mean_absolute_difference_as_percent_of_the_mean_size": 40.9, "mean_absolute_difference_in_changes_between_members_as_percent_of_their_mean_size": 10.0}, "rev-vdW-DF2 against r²SCAN+rVV10": {"on_each_member's_sign": {"agree": 2, "disagree": 0}, "on_each_pair's_order": {"agree": 1, "disagree": 0}, "mean_difference": 0.055, "mean_absolute_difference_as_percent_of_the_mean_size": 50.0, "mean_absolute_difference_in_changes_between_members_as_percent_of_their_mean_size": 70.0}, "ωB97M-V against r²SCAN+rVV10": {"on_each_member's_sign": {"agree": 2, "disagree": 0}, "on_each_pair's_order": {"agree": 1, "disagree": 0}, "mean_difference": 0.13, "mean_absolute_difference_as_percent_of_the_mean_size": 118.2, "mean_absolute_difference_in_changes_between_members_as_percent_of_their_mean_size": 0.0}, "CCSD(T) on a cluster against r²SCAN+rVV10": {"on_each_member's_sign": {"agree": 2, "disagree": 0}, "on_each_pair's_order": {"agree": 1, "disagree": 0}, "mean_difference": 0.055, "mean_absolute_difference_as_percent_of_the_mean_size": 50.0, "mean_absolute_difference_in_changes_between_members_as_percent_of_their_mean_size": 30.0}, "RPBE against r²SCAN+rVV10": {"on_each_member's_sign": {"agree": 2, "disagree": 0}, "on_each_pair's_order": {"agree": 1, "disagree": 0}, "mean_difference": 0.085, "mean_absolute_difference_as_percent_of_the_mean_size": 77.3, "mean_absolute_difference_in_changes_between_members_as_percent_of_their_mean_size": 30.0}}}, {"quantity": "the largest rise on the whole way from the reactants to the products, any desorption included, in eV", "methods_and_checks": ["Plane-wave PAW DFT on slabs in the DFT code, with no zero-point terms. A learned potential proposed the structures, r²SCAN+rVV10 converged them, and any other method is a single point on those. This sort of step hasn't been checked against measurements. Where 17 of our saddles' energies from the gas were set against experiments, mostly for small molecules on silicon and metals, r²SCAN+rVV10 was off by 0.38 eV on average (70% of their mean size), and too low in 16. On the same structures the error was 0.30 eV (55%) in rev-vdW-DF2, 0.28 eV (51%) in RPBE. RPBE has no dispersion term, so can put a state that dispersion binds, as it does a large adsorbed molecule, far too high. The methods' agreement is therefore also counted without it. A value “on a cluster” is a hybrid's on the slab, corrected to the named method on a cluster that is cut from it, and so isn't independent of that hybrid's."], "members": [{"member": "Ge, at a surface Ge atom", "r²SCAN+rVV10": 0.06, "CCSD(T) on a cluster": 0.1, "HSE06-D3(BJ)": 0.1, "rev-vdW-DF2": 0.08, "RPBE": 0.13, "ωB97M-V": 0.19}, {"member": "Si, at a surface Si atom", "r²SCAN+rVV10": 0.16, "CCSD(T) on a cluster": 0.23, "HSE06-D3(BJ)": 0.21, "rev-vdW-DF2": 0.25, "RPBE": 0.26, "ωB97M-V": 0.29}], "agreement": {"margin": 0.03, "all methods but CCSD(T) on a cluster and RPBE": {"on_each_member's_sign": {"agree": 2, "disagree": 0}, "on_each_pair's_order": {"agree": 1, "disagree": 0}}, "all methods": {"on_each_member's_sign": {"agree": 2, "disagree": 0}, "on_each_pair's_order": {"agree": 1, "disagree": 0}}, "HSE06-D3(BJ) against r²SCAN+rVV10": {"on_each_member's_sign": {"agree": 2, "disagree": 0}, "on_each_pair's_order": {"agree": 1, "disagree": 0}, "mean_difference": 0.045, "mean_absolute_difference_as_percent_of_the_mean_size": 40.9, "mean_absolute_difference_in_changes_between_members_as_percent_of_their_mean_size": 10.0}, "rev-vdW-DF2 against r²SCAN+rVV10": {"on_each_member's_sign": {"agree": 2, "disagree": 0}, "on_each_pair's_order": {"agree": 1, "disagree": 0}, "mean_difference": 0.055, "mean_absolute_difference_as_percent_of_the_mean_size": 50.0, "mean_absolute_difference_in_changes_between_members_as_percent_of_their_mean_size": 70.0}, "ωB97M-V against r²SCAN+rVV10": {"on_each_member's_sign": {"agree": 2, "disagree": 0}, "on_each_pair's_order": {"agree": 1, "disagree": 0}, "mean_difference": 0.13, "mean_absolute_difference_as_percent_of_the_mean_size": 118.2, "mean_absolute_difference_in_changes_between_members_as_percent_of_their_mean_size": 0.0}, "CCSD(T) on a cluster against r²SCAN+rVV10": {"on_each_member's_sign": {"agree": 2, "disagree": 0}, "on_each_pair's_order": {"agree": 1, "disagree": 0}, "mean_difference": 0.055, "mean_absolute_difference_as_percent_of_the_mean_size": 50.0, "mean_absolute_difference_in_changes_between_members_as_percent_of_their_mean_size": 30.0}, "RPBE against r²SCAN+rVV10": {"on_each_member's_sign": {"agree": 2, "disagree": 0}, "on_each_pair's_order": {"agree": 1, "disagree": 0}, "mean_difference": 0.085, "mean_absolute_difference_as_percent_of_the_mean_size": 77.3, "mean_absolute_difference_in_changes_between_members_as_percent_of_their_mean_size": 30.0}}}, {"quantity": "the saddle's energy from the gas, in eV", "methods_and_checks": ["Plane-wave PAW DFT on slabs in the DFT code, with no zero-point terms. A learned potential proposed the structures, r²SCAN+rVV10 converged them, and any other method is a single point on those. This sort of step hasn't been checked against measurements. Where 17 of our saddles' energies from the gas were set against experiments, mostly for small molecules on silicon and metals, r²SCAN+rVV10 was off by 0.38 eV on average (70% of their mean size), and too low in 16. On the same structures the error was 0.30 eV (55%) in rev-vdW-DF2, 0.28 eV (51%) in RPBE. RPBE has no dispersion term, so can put a state that dispersion binds, as it does a large adsorbed molecule, far too high. The methods' agreement is therefore also counted without it. A value “on a cluster” is a hybrid's on the slab, corrected to the named method on a cluster that is cut from it, and so isn't independent of that hybrid's."], "members": [{"member": "Ge, at a surface Ge atom", "r²SCAN+rVV10": -0.95, "CCSD(T) on a cluster": -0.63, "HSE06-D3(BJ)": -0.93, "rev-vdW-DF2": -0.84, "RPBE": -0.35, "ωB97M-V": -0.5}, {"member": "Si, at a surface Si atom", "r²SCAN+rVV10": -0.76, "CCSD(T) on a cluster": -0.46, "HSE06-D3(BJ)": -0.75, "rev-vdW-DF2": -0.57, "RPBE": -0.1, "ωB97M-V": -0.38}], "agreement": {"margin": 0.03, "all methods but CCSD(T) on a cluster and RPBE": {"on_each_member's_sign": {"agree": 2, "disagree": 0}, "on_each_pair's_order": {"agree": 1, "disagree": 0}}, "all methods": {"on_each_member's_sign": {"agree": 2, "disagree": 0}, "on_each_pair's_order": {"agree": 1, "disagree": 0}}, "HSE06-D3(BJ) against r²SCAN+rVV10": {"on_each_member's_sign": {"agree": 2, "disagree": 0}, "on_each_pair's_order": {"agree": 1, "disagree": 0}, "mean_difference": 0.015, "mean_absolute_difference_as_percent_of_the_mean_size": 1.8, "mean_absolute_difference_in_changes_between_members_as_percent_of_their_mean_size": 5.3}, "rev-vdW-DF2 against r²SCAN+rVV10": {"on_each_member's_sign": {"agree": 2, "disagree": 0}, "on_each_pair's_order": {"agree": 1, "disagree": 0}, "mean_difference": 0.15, "mean_absolute_difference_as_percent_of_the_mean_size": 17.5, "mean_absolute_difference_in_changes_between_members_as_percent_of_their_mean_size": 42.1}, "ωB97M-V against r²SCAN+rVV10": {"on_each_member's_sign": {"agree": 2, "disagree": 0}, "on_each_pair's_order": {"agree": 1, "disagree": 0}, "mean_difference": 0.415, "mean_absolute_difference_as_percent_of_the_mean_size": 48.5, "mean_absolute_difference_in_changes_between_members_as_percent_of_their_mean_size": 36.8}, "CCSD(T) on a cluster against r²SCAN+rVV10": {"on_each_member's_sign": {"agree": 2, "disagree": 0}, "on_each_pair's_order": {"agree": 1, "disagree": 0}, "mean_difference": 0.31, "mean_absolute_difference_as_percent_of_the_mean_size": 36.3, "mean_absolute_difference_in_changes_between_members_as_percent_of_their_mean_size": 10.5}, "RPBE against r²SCAN+rVV10": {"on_each_member's_sign": {"agree": 2, "disagree": 0}, "on_each_pair's_order": {"agree": 1, "disagree": 0}, "mean_difference": 0.63, "mean_absolute_difference_as_percent_of_the_mean_size": 73.7, "mean_absolute_difference_in_changes_between_members_as_percent_of_their_mean_size": 31.6}}}, {"quantity": "the adsorption energy, in eV", "methods_and_checks": ["Plane-wave PAW DFT on slabs in the DFT code, with no zero-point terms. A learned potential proposed the structures, r²SCAN+rVV10 converged them, and any other method is a single point on those. This sort of step hasn't been checked against measurements. Where 17 of our saddles' energies from the gas were set against experiments, mostly for small molecules on silicon and metals, r²SCAN+rVV10 was off by 0.38 eV on average (70% of their mean size), and too low in 16. On the same structures the error was 0.30 eV (55%) in rev-vdW-DF2, 0.28 eV (51%) in RPBE. RPBE has no dispersion term, so can put a state that dispersion binds, as it does a large adsorbed molecule, far too high. The methods' agreement is therefore also counted without it. A value “on a cluster” is a hybrid's on the slab, corrected to the named method on a cluster that is cut from it, and so isn't independent of that hybrid's."], "members": [{"member": "Ge, at a surface Ge atom", "r²SCAN+rVV10": -1.01, "CCSD(T) on a cluster": -0.73, "HSE06-D3(BJ)": -1.03, "rev-vdW-DF2": -0.92, "RPBE": -0.48, "ωB97M-V": -0.69}, {"member": "Si, at a surface Si atom", "r²SCAN+rVV10": -0.92, "CCSD(T) on a cluster": -0.69, "HSE06-D3(BJ)": -0.96, "rev-vdW-DF2": -0.82, "RPBE": -0.35, "ωB97M-V": -0.67}], "agreement": {"margin": 0.03, "all methods but CCSD(T) on a cluster and RPBE": {"on_each_member's_sign": {"agree": 2, "disagree": 0}, "on_each_pair's_order": {"agree": 0, "disagree": 0, "too_close_to_tell": 1}}, "all methods": {"on_each_member's_sign": {"agree": 2, "disagree": 0}, "on_each_pair's_order": {"agree": 0, "disagree": 0, "too_close_to_tell": 1}}, "HSE06-D3(BJ) against r²SCAN+rVV10": {"on_each_member's_sign": {"agree": 2, "disagree": 0}, "on_each_pair's_order": {"agree": 1, "disagree": 0}, "mean_difference": -0.03, "mean_absolute_difference_as_percent_of_the_mean_size": 3.1, "mean_absolute_difference_in_changes_between_members_as_percent_of_their_mean_size": 22.2}, "rev-vdW-DF2 against r²SCAN+rVV10": {"on_each_member's_sign": {"agree": 2, "disagree": 0}, "on_each_pair's_order": {"agree": 1, "disagree": 0}, "mean_difference": 0.095, "mean_absolute_difference_as_percent_of_the_mean_size": 9.8, "mean_absolute_difference_in_changes_between_members_as_percent_of_their_mean_size": 11.1}, "ωB97M-V against r²SCAN+rVV10": {"on_each_member's_sign": {"agree": 2, "disagree": 0}, "on_each_pair's_order": {"agree": 0, "disagree": 0, "too_close_to_tell": 1}, "mean_difference": 0.285, "mean_absolute_difference_as_percent_of_the_mean_size": 29.5, "mean_absolute_difference_in_changes_between_members_as_percent_of_their_mean_size": 77.8}, "CCSD(T) on a cluster against r²SCAN+rVV10": {"on_each_member's_sign": {"agree": 2, "disagree": 0}, "on_each_pair's_order": {"agree": 1, "disagree": 0}, "mean_difference": 0.255, "mean_absolute_difference_as_percent_of_the_mean_size": 26.4, "mean_absolute_difference_in_changes_between_members_as_percent_of_their_mean_size": 55.6}, "RPBE against r²SCAN+rVV10": {"on_each_member's_sign": {"agree": 2, "disagree": 0}, "on_each_pair's_order": {"agree": 1, "disagree": 0}, "mean_difference": 0.55, "mean_absolute_difference_as_percent_of_the_mean_size": 57.0, "mean_absolute_difference_in_changes_between_members_as_percent_of_their_mean_size": 44.4}}}, {"quantity": "the reaction energy, in eV", "methods_and_checks": ["Plane-wave PAW DFT on slabs in the DFT code, with no zero-point terms. A learned potential proposed the structures, r²SCAN+rVV10 converged them, and any other method is a single point on those. This sort of step hasn't been checked against measurements. Where 17 of our saddles' energies from the gas were set against experiments, mostly for small molecules on silicon and metals, r²SCAN+rVV10 was off by 0.38 eV on average (70% of their mean size), and too low in 16. On the same structures the error was 0.30 eV (55%) in rev-vdW-DF2, 0.28 eV (51%) in RPBE. RPBE has no dispersion term, so can put a state that dispersion binds, as it does a large adsorbed molecule, far too high. The methods' agreement is therefore also counted without it. A value “on a cluster” is a hybrid's on the slab, corrected to the named method on a cluster that is cut from it, and so isn't independent of that hybrid's."], "members": [{"member": "Ge, at a surface Ge atom", "r²SCAN+rVV10": -2.35, "CCSD(T) on a cluster": -2.2, "HSE06-D3(BJ)": -2.39, "rev-vdW-DF2": -2.06, "RPBE": -1.64, "ωB97M-V": -2.1}, {"member": "Si, at a surface Si atom", "r²SCAN+rVV10": -2.19, "CCSD(T) on a cluster": -2.03, "HSE06-D3(BJ)": -2.24, "rev-vdW-DF2": -1.9, "RPBE": -1.48, "ωB97M-V": -1.94}], "agreement": {"margin": 0.03, "all methods but CCSD(T) on a cluster and RPBE": {"on_each_member's_sign": {"agree": 2, "disagree": 0}, "on_each_pair's_order": {"agree": 1, "disagree": 0}}, "all methods": {"on_each_member's_sign": {"agree": 2, "disagree": 0}, "on_each_pair's_order": {"agree": 1, "disagree": 0}}, "HSE06-D3(BJ) against r²SCAN+rVV10": {"on_each_member's_sign": {"agree": 2, "disagree": 0}, "on_each_pair's_order": {"agree": 1, "disagree": 0}, "mean_difference": -0.045, "mean_absolute_difference_as_percent_of_the_mean_size": 2.0, "mean_absolute_difference_in_changes_between_members_as_percent_of_their_mean_size": 6.3}, "rev-vdW-DF2 against r²SCAN+rVV10": {"on_each_member's_sign": {"agree": 2, "disagree": 0}, "on_each_pair's_order": {"agree": 1, "disagree": 0}, "mean_difference": 0.29, "mean_absolute_difference_as_percent_of_the_mean_size": 12.8, "mean_absolute_difference_in_changes_between_members_as_percent_of_their_mean_size": 0.0}, "ωB97M-V against r²SCAN+rVV10": {"on_each_member's_sign": {"agree": 2, "disagree": 0}, "on_each_pair's_order": {"agree": 1, "disagree": 0}, "mean_difference": 0.25, "mean_absolute_difference_as_percent_of_the_mean_size": 11.0, "mean_absolute_difference_in_changes_between_members_as_percent_of_their_mean_size": 0.0}, "CCSD(T) on a cluster against r²SCAN+rVV10": {"on_each_member's_sign": {"agree": 2, "disagree": 0}, "on_each_pair's_order": {"agree": 1, "disagree": 0}, "mean_difference": 0.155, "mean_absolute_difference_as_percent_of_the_mean_size": 6.8, "mean_absolute_difference_in_changes_between_members_as_percent_of_their_mean_size": 6.3}, "RPBE against r²SCAN+rVV10": {"on_each_member's_sign": {"agree": 2, "disagree": 0}, "on_each_pair's_order": {"agree": 1, "disagree": 0}, "mean_difference": 0.71, "mean_absolute_difference_as_percent_of_the_mean_size": 31.3, "mean_absolute_difference_in_changes_between_members_as_percent_of_their_mean_size": 0.0}}}]}